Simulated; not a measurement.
{"formula": "SrScPt2Ga", "space_group": "I-4m2", "property": "relaxed structure and formation energy", "method": {"name": "r²SCAN", "program": "our DFT code", "known_error": "On alloys and other crystals with few anions or none in our tests, it missed measured formation enthalpies by 0.05 eV per atom and volumes by 1.5% on average. Its competing phases and elements may have used any of our builds. Put on one zero, their energies agreed within 0.13 meV per atom in nine of ten, but about one magnetic run in fifty ended in another state."}, "notes": ["A learned potential took the relaxation's first steps, and DFT finished it. No distortion of lower symmetry was looked for, except any that an order of spins or orbitals brings, so the crystal may be unstable against one.", "The values with spin–orbit coupling rest on a further run, with no atom moved. All the others leave it out. In our tests on six compounds, our DFT code and VASP differed by 0.01 eV per atom on average in the coupling's effect on the formation energy.", "The hull is built from a list of measured and predicted phases of these elements, in the same method. Most of those were relaxed by a learned potential and then loosely by DFT, which in a few left the potential's cell as it was.", "In our tests the cohesive energies of 22 transition metals missed by 0.4 eV per atom on average, and a compound carries its elements' errors in proportion.", "The states at the Fermi level are averaged over about 0.1 eV.", "Our list of phases has no other structure of this formula, so none was compared."], "structure": {"cell": {"a": 4.232, "c": 11.861}, "sites": [["Sr", "2a", 0, 0, 0], ["Sc", "2c", 0, 0.5, 0.25], ["Pt", "4e", 0, 0, 0.386], ["Ga", "2d", 0, 0.5, 0.75]], "relaxed_in": "r²SCAN", "before_relaxation": {"source": "a calculated one from the Alexandria database", "space_group": "I-4m2", "cell": {"a": 4.251, "c": 11.991}, "sites": [["Sr", "2a", 0, 0, 0], ["Sc", "2c", 0, 0.5, 0.25], ["Pt", "4e", 0, 0, 0.3861], ["Ga", "2d", 0, 0.5, 0.75]]}}, "values": {"formation_energy_eV_per_atom": -1.044, "energy_above_hull_meV_per_atom": 38, "cohesive_energy_eV_per_atom": 5.05, "band_gap_eV": 0.0, "states_at_fermi_level_per_eV_per_atom": 0.56, "unenhanced_sommerfeld_coefficient_mJ_per_K2_per_mol_of_atoms": 1.33, "density_g_per_cm3": 9.26, "volume_Å3_per_atom": 21.24, "magnetic_order": "none", "formation_energy_with_spin_orbit_eV_per_atom": -1.028, "band_gap_with_spin_orbit_eV": 0.0, "states_at_fermi_level_with_spin_orbit_per_eV_per_atom": 0.52, "dimensions_of_bonding": 3, "is_polar": false, "nearest_neighbours_Å": {"Pt–Ga": 2.66, "Sc–Pt": 2.66, "Sr–Pt": 3.28}, "neighbours": {"Sr": "8 Pt at 3.28 Å, 4 Sc at 3.64 Å and 4 Ga at 3.64 Å", "Sc": "4 Pt at 2.66 Å, 4 Ga at 2.99 Å and 4 Sr at 3.64 Å [distorted cuboctahedron]", "Pt": "2 Sc at 2.66 Å, 2 Ga at 2.66 Å, 1 Pt at 2.70 Å and 4 Sr at 3.28 Å", "Ga": "4 Pt at 2.66 Å, 4 Sc at 2.99 Å and 4 Sr at 3.64 Å [distorted cuboctahedron]"}, "lowest_mixture_of_other_formulas": [{"formula": "Sr2Pt2Ga", "space_group": "C2/c", "share_of_atoms": 0.5, "formation_energy_eV_per_atom": -0.946, "structure_is_by_analogy": true}, {"formula": "ScPtGa", "space_group": "Pnma", "share_of_atoms": 0.3, "formation_energy_eV_per_atom": -1.152, "structure_is_from": "the Materials Project"}, {"formula": "ScPt", "space_group": "Cmcm", "share_of_atoms": 0.2, "formation_energy_eV_per_atom": -1.32, "structure_is_from": "OQMD"}], "energy_above_that_mixture_meV_per_atom": 38}, "notes_on_the_results": {"notes": ["The formation energy is relative to fcc Sr (ferromagnetic in r²SCAN, unlike the real metal; the moments lower that metal by about 8 meV per Sr atom), hcp Sc (ferromagnetic in r²SCAN, unlike the real metal; the moments lower that metal by about 40 meV per Sc atom), fcc Pt and α-Ga.", "The ScPt in the mixture lies 15 meV per atom below a measured form, which is in space group Pm-3m (COD 1523662).", "No lower state came from starting with parallel or opposed spins."]}, "run_times": {"relaxation_and_ground_state": ["The learned potential PET-MAD, first guess at the structure, which DFT may not use (5 atoms): 17 s on 4 vCPUs (AMD EPYC).", "Our DFT code, r²SCAN single point, 8 runs: from 8 s (5 atoms, 288 k-points, light settings) to 25 s (10 atoms, 144 k-points, spin-polarised, light settings) on 4 vCPUs (AMD EPYC), summing to 1.9 min.", "Our DFT code, r²SCAN single point (10 atoms, 144 k-points, spin-polarised, light settings): 15 s on 16 vCPUs (AMD EPYC).", "Our DFT code, r²SCAN relaxation, 2 runs (5 atoms): 16 s (400 k-points, 5 steps) and 23 s (864 k-points, 4 steps) on 4 vCPUs (AMD EPYC).", "Our DFT code, r²SCAN single point with band energies (5 atoms, 400 k-points, bands at 184 k-points): 23 s on 4 vCPUs (AMD EPYC).", "Our DFT code, r²SCAN single point with density of states (5 atoms, 243 k-points, 1,944-point k-mesh for the density of states): 21 s on 4 vCPUs (AMD EPYC).", "Our DFT code, r²SCAN+SOC single point with density of states (5 atoms, 243 k-points, 1,944-point k-mesh for the density of states): 42 s on 16 vCPUs (Intel Xeon).", "Together these used 30 vCPU-minutes."]}}